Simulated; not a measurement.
{"formula": "Sc3Co2Si2", "space_group": "Pbcm", "property": "plasma frequency and Fermi velocity", "method": {"name": "r²SCAN", "program": "The DFT code and BoltzTraP2 26.3.1", "known_error": "In our tests on 28 metals, its plasma frequencies missed the measured ones by 13% in the median and were mostly too high, most of all in the magnets Fe and FeSn, at 1.7 and 2.6 times the measured."}, "notes": ["BoltzTraP2 interpolated the bands from 3888 irreducible k-points. The sums over the Fermi surface are at 300 K, without spin–orbit coupling. The plasma frequency is Drude's, unscreened. All electrons are taken to have one mean free path λ, which isn't calculated. Correlations that make electrons heavier are left out.", "These are the figures of the magnetic order that is given, and can change much with that order.", "The remaining notes are on the crystal's structure and ground state.", "r²SCAN puts the magnetic metals Cr, Fe and Co too low in energy beside many of their compounds, so one that has been made can seem unstable, most of all where that element is among its competing phases."], "caution": "The crystal's structure or ground state is in some doubt; see the notes after the results.", "values": {"plasma_frequency_eV": 1.83, "rms_fermi_velocity_1e5_m_per_s": 1.76, "resistivity_times_mean_free_path_1e-16_ohm_m2": 29.2, "lowest_plasma_frequency_eV": 1.28, "highest_plasma_frequency_eV": 2.43, "resistivity_times_mean_free_path_along_best_axis_1e-16_ohm_m2": 19.6, "resistivity_times_mean_free_path_along_worst_axis_1e-16_ohm_m2": 44.5, "spin_polarisation_of_current_percent": -2}, "structure": {"cell": {"a": 5.212, "b": 7.234, "c": 11.924}, "sites": [["Sc", "4d", 0.1248, 0.2432, 0.25], ["Sc", "8e", 0.3588, 0.6035, 0.1009], ["Co", "8e", 0.1451, 0.5299, 0.5873], ["Si", "4c", 0.1139, 0.25, 0], ["Si", "4d", 0.3618, 0.8952, 0.25]], "relaxed_in": "r²SCAN", "starting_structure": "a calculated one from the Alexandria database"}, "ground_state": {"method": "r²SCAN", "program": "dft", "energy_above_hull_meV_per_atom": 42, "magnetic_order": "ferromagnetic", "kind_of_order_is_decided_in_this_method": false}, "notes_on_the_results": {"notes": ["The plasma frequency is 2.43 eV along b, 1.57 along c and 1.28 along a, with a root mean square of 1.83.", "The resistivity times λ is 19.6 × 10⁻¹⁶ Ω m² along b, 34.3 along c and 44.5 along a, with a harmonic mean of 29.2.", "The mean plasma frequency is 1.28 eV for the majority spin and 1.31 eV for the minority spin, which add in squares. In these sums the two spins have 0.31 and 0.35 states per eV and atom, with root-mean-square velocities of 1.80 and 1.73 × 10⁵ m/s. With one relaxation time, the current's spin polarisation is 2%, in favour of the minority spin.", "The remaining notes are on the crystal's structure and ground state.", "The magnetic order is undecided, since the lowest states are too close to rank with confidence. DFT often gives a metal weak moments that the real one lacks, so this one's may not be real."]}, "run_times": {"this_property": ["r²SCAN single point with band energies, 33 runs (28 atoms, 210 k-points, spin-polarised): from 2.3 min (bands at 40 k-points) to 6.4 min (bands at 299 k-points) on 16 vCPUs, summing to 2.1 h.", "BoltzTraP2, band interpolation and Boltzmann transport, 5 runs (28 atoms): from 5 s (27 bands, 40 irreducible k-points) to 18 s (28 bands, 1,428 irreducible k-points) on 4 vCPUs (AMD EPYC), summing to 45 s.", "BoltzTraP2, band interpolation and Boltzmann transport (28 atoms, 28 bands, 3,888 irreducible k-points): 77 s on 32 vCPUs (AMD EPYC).", "Together these used 34 vCPU-hours."]}}